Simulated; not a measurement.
{"property": "capture of carriers at a defect's level", "host": "α-quartz SiO₂", "formula": "SiO2", "space_group": "P3_221", "defect": "Bi on a site of Si", "symbol": "Bi_Si", "level": "(0/-1)", "series": ["Capture at the levels of Bi_Si in α-quartz SiO₂", "Capture at the (0/-1) level of Bi_Si in α-quartz SiO₂, alone and with a neighbouring defect", "Capture at the (0/-1) level of defects on a site of Si in α-quartz SiO₂", "Capture at the (0/-1) level of Bi on a cation's site, in several hosts"], "method": "Every value is calculated by DFT, and not measured, in our plane-wave PAW DFT code. Each is under its method's name: the screened hybrid HSE06; DD-r²SCAN, which is r²SCAN with a share of 1/ε∞ = 0.417 of unscreened exact exchange; the middle-range hybrid HISS; or plain r²SCAN, whose gap is too narrow. The cell has 144 sites, on r²SCAN's lattice, with one mean-value k-point and smooth cutoffs centred on 510 eV (HSE06 and HISS) and 540 eV (DD-r²SCAN and r²SCAN). Each charge's start came from a search of many sites, shapes and spins in r²SCAN and HSE06. HSE06 relaxed those starts. To find two states that a downhill path joins, one charge's structure is then given the other charge and relaxed. Each method relaxed both states at those spins, and followed each along the line through the minima, with closed shells kept unpolarised. Lower electronic states were searched for at both minima's structures, and not at the other points. The points take a looser SCF tolerance than the default, which moved a test's energy by under 0.2 meV. Where the carrier leaves its orbital on the defect, the difference of the two curves is extended as a straight line. Levels have Kumagai and Oba's correction (Phys. Rev. B 89, 195205), and count from that method's own band edges. The ions beyond the cell are added, as a second vibration that a point charge displaces, to the relaxation energies, Huang–Rhys factors, light, barriers and cross-sections. Cross-sections follow Alkauskas, Yan and Van de Walle (Phys. Rev. B 90, 075202), on each method's anharmonic curves. All take HSE06's electron–phonon coupling with the bands within 26 meV of the edge, uncorrected for the cell's charge, and a point charge's Sommerfeld factor at HSE06's harmonic mean mass. That analysis is by our own code. There is no spin–orbit coupling, dispersion term, vibrational entropy or narrowing of the gap by vibrations.", "lab_check": {"result": "This kind missed most of the marks that were set before it was compared with measurements. Only its levels passed. The figures are HSE06's, mostly for Si, Ge and GaN, and no gate oxide or silicon nitride was checked.", "levels": "Passed in HSE06 and DD-r²SCAN, and missed in the other two. 55 of 57 were found, and missed by 0.13 eV on average (10% of the gap), and by up to 0.67. DD-r²SCAN's missed by 0.13, HISS's by 0.18 and r²SCAN's by 0.28. Differences within a host missed by 0.14 eV, which is 90% of their mean size, though those over 0.2 eV had the right sign in 93% of pairs. The only three in oxides (Ga₂O₃ and ZnO) were all about 0.4 eV too shallow (34 to 71% of their depth). HSE06's gaps of GaN and AlN are 8% too narrow, and the other hybrids' 5 to 16% too wide. Oxides' gaps may be further off.", "relaxation_energies": "Missed. 20 were too large by 0.17 eV on average (53% of the measured mean), as an offset and not a factor, and the other hybrids' were larger still. In GaN about 0.07 eV of that comes from how the measured ones are defined. Changes within a host were good to 28%, and those over 0.1 eV had the right sign in 96% of pairs. Ten phonon energies were 37% too low, largely as they leave out the ions beyond the cell.", "light": "Missed. All 16 energies were too low, by 0.45 eV on average (17%; DD-r²SCAN's missed by 12% and HISS's by 11%) and by up to 1.3 in ZnO, though changes over 0.2 eV within a host all had the right sign. Ten widths in GaN were within 11% on average, but their order was unreliable.", "cross_sections": "Missed badly. 30 of 44 got a value. The 16 that release under three times their relaxation energy were off by a median factor of 10, and by up to 10⁵. The other 14 were off by a median factor of about 6,000, and by up to 10¹⁰ or more, nearly all too low, as were all 7 at attractive centres.", "barriers": "Missed. The cross-sections' own had a value for only 11, which missed by 0.02 eV on average, or as much as their size. Of the 16 classical barriers on the curves, 8 were under 0.1 eV, and the rest were 0.12 to 2.3 eV. So a high barrier or a small cross-section here doesn't show that the real capture is slow."}, "known_error": "A random sample, of 69 levels of 25 defects, was repeated in HSE06 in a cell about twice as large, at one k-point. In gaps over 2 eV the levels moved by 0.3% of the gap on average, the relaxation energies by 1.5% of their mean and the barriers by 5% of theirs. In narrower gaps those were 1.3%, 7% and 27%, the last mostly in a few cases. Cross-sections typically moved under twofold, but at worst by over 10⁵ (in Ge). By the later, fuller set of those repeats, about one in nine distances between the minima, and one in seven Huang–Rhys factors, moved by 10% or more. Searching 26 crossings in all coordinates changed their barriers by about 20% of their mean, and lowered 5 by over 0.1 eV. In a small cell, VASP's HSE06 repeated 172 sums of the two relaxation energies to 0.3% of their mean in the wider gaps, and to 0.5% in the narrower. In one more it ended in another electronic state, and was 55% higher. A barrier that rests on an extended curve is rough. Searching 47 defects again, with three times the random moves, found a state that was over 0.1 eV lower at 5 of their 154 stable charges (3%), all in oxides.", "definitions": "Q is the mass-weighted distance along the straight line from the higher charge's minimum (x = 0) to the lower's (x = 1). A charge's relaxation energy is its energy at the other's structure above its own minimum. Its phonon energy is from the cell's curvature along Q about that minimum, and its Huang–Rhys factor counts the phonons in its relaxation. A barrier on the curves is the least classical energy at which the two states meet, with the carrier at its band's edge. Tunnelling or a crossing off the line can make a real activation energy far lower, and a repulsive centre's field adds to it. Marcus's is (released − λ)²/4λ, for the mean relaxation energy λ, where the two are within twofold. A capture is inverted if it releases more than the final charge's relaxation energy. Light's energies are vertical ones, between the level and that band's edge. They're given where they lie in the gap and both charges keep the carrier on the defect, and don't show that it glows. A width is at half height, for a Gaussian. It takes one vibration along the line for all those in the cell, and so is narrower than they would give wherever soft and stiff ones both take part. A cross-section is for direct capture by many phonons alone, into one final structure, and is the coefficient over √(3kT/m), with the density-of-states mass. It leaves out capture through excited or hydrogen-like states, other vibrations, Auger capture and light, so a real one can be far larger. The carrier is taken to be in its band, though many oxides trap holes by themselves. A host's atom between the sites, with an empty site beside it, has sometimes just swung aside by about 1 Å, with its bonds whole. A small v is a vacancy.", "notes_with_values_in_HSE06_unless_they_name_another_method": ["Some of these results are doubtful; see the notes after them."], "band_gap_eV": {"HSE06": 7.82, "DD-r²SCAN": 10.58, "HISS": 8.97, "r²SCAN": 6.61}, "level_above_valence_band_eV": {"HSE06": 3.32, "DD-r²SCAN": 4.86, "HISS": 3.86, "r²SCAN": 2.5}, "distance_between_the_minima_u½Å": {"HSE06": 14.48, "DD-r²SCAN": 14.98, "HISS": 14.86, "r²SCAN": 14.4}, "longest_move_of_an_atom_Å": {"HSE06": 1.59, "DD-r²SCAN": 1.69, "HISS": 1.65, "r²SCAN": 1.59}, "part_of_each_relaxation_energy_from_ions_beyond_the_cell_eV": 0.33, "states": [{"charge": 0, "net_spin_μB": 1, "structure_in_HSE06": "One Bi lies on a 4-fold site of Si, with 4 O at 2.02 to 2.11 Å.", "relaxation_energy_eV": {"HSE06": 1.41, "DD-r²SCAN": 1.48, "HISS": 1.48, "r²SCAN": 1.27}, "phonon_energy_meV": {"HSE06": 25, "DD-r²SCAN": 27, "HISS": 26, "r²SCAN": 25}, "Huang_Rhys_factor": {"HSE06": 46.0, "DD-r²SCAN": 46.0, "HISS": 47.0, "r²SCAN": 41.0}}, {"charge": -1, "net_spin_μB": 0, "structure_in_HSE06": "One O lies between the sites, with 1 Si at 1.56 Å and 1 Bi at 2.14 Å. One Bi lies 0.67 Å from a 4-fold site of Si, with 4 O at 2.09 to 2.17 Å. A 2-fold site of O is empty, 1.11 Å from the O and 1.27 Å from the Bi. Those two atoms are 2.14 Å apart.", "relaxation_energy_eV": {"HSE06": 1.29, "DD-r²SCAN": 1.54, "HISS": 1.51, "r²SCAN": 1.19}, "phonon_energy_meV": {"HSE06": 28, "DD-r²SCAN": 31, "HISS": 30, "r²SCAN": 28}, "Huang_Rhys_factor": {"HSE06": 36.0, "DD-r²SCAN": 42.0, "HISS": 42.0, "r²SCAN": 33.0}}], "electron_capture": {"reaction": "Bi_Si(0) + e⁻ → Bi_Si(-1)", "centre": "neutral", "energy_released_eV": {"HSE06": 4.5, "DD-r²SCAN": 5.72, "HISS": 5.11, "r²SCAN": 4.11}, "barrier_on_the_curves_eV": {"HSE06": "not found, as the level stops moving", "DD-r²SCAN": "not found, as the level stops moving", "HISS": "not found, as the level stops moving", "r²SCAN": "not found, as the level stops moving"}, "Marcus's_barrier_eV": {"HSE06": 1.83, "DD-r²SCAN": "over 2.5", "HISS": 2.18, "r²SCAN": 1.68}, "emitted_light_eV": {"HSE06": 3.21, "DD-r²SCAN": 4.17, "HISS": 3.6, "r²SCAN": 2.92}, "absorbed_light_that_frees_the_carrier_eV": {"HSE06": 5.91, "DD-r²SCAN": 7.2, "HISS": 6.59, "r²SCAN": 5.38}, "no_cross_section": "The curves give none."}, "hole_capture": {"reaction": "Bi_Si(-1) + h⁺ → Bi_Si(0)", "centre": "attractive", "energy_released_eV": {"HSE06": 3.32, "DD-r²SCAN": 4.86, "HISS": 3.86, "r²SCAN": 2.5}, "barrier_on_the_curves_eV": {"DD-r²SCAN": "not found, as the level stops moving", "HISS": "not found, as too few points count"}, "Marcus's_barrier_eV": {"HSE06": 0.72, "DD-r²SCAN": 1.85, "HISS": 0.94, "r²SCAN": 0.33}, "emitted_light_eV": {"HSE06": 1.91, "DD-r²SCAN": 3.38, "HISS": 2.38, "r²SCAN": 1.23}, "its_width_at_0_K_eV": {"HSE06": 0.5, "DD-r²SCAN": 0.5, "HISS": 0.5, "r²SCAN": 0.49}, "absorbed_light_that_frees_the_carrier_eV": {"HSE06": 4.62, "DD-r²SCAN": 6.41, "HISS": 5.37, "r²SCAN": 3.69}, "doubts_on_the_cross_section": "In HSE06 and r²SCAN the curves cross close to the minimum at which the coupling was taken, where a coupling that is linear in the move vanishes, so the cross-section may be off tenfold or more, mostly by being too small. An attractive centre often captures much faster through its hydrogen-like states.", "direct_multiphonon_cross_section_at_300_K_cm²": {"HSE06": 1.4e-22, "r²SCAN": 1.1e-18}, "in_HSE06": {"coupling_eV_per_u½Å": 0.015, "coupling_taken_at": "Bi_Si(-1)", "Sommerfeld_factor_at_300_K": 63.0, "coefficient_at_300_K_cm³_per_s": 7.9e-16, "cross_section_cm²": {"150 K": 1.3e-22, "450 K": 2.5e-22}, "its_activation_energy_near_300_K_eV": 0.02}}, "agreement_between_methods": {"the_level_lies": {"in the gap's lower half": "HSE06, DD-r²SCAN, HISS and r²SCAN"}, "the_electron's_capture_is": {"inverted": "HSE06, DD-r²SCAN, HISS and r²SCAN"}, "the_hole's_capture_is": {"inverted": "HSE06, DD-r²SCAN, HISS and r²SCAN"}, "range_of_λ_among_the_hybrids_as_percent_of_its_mean": 11}, "atoms_in_HSE06": {"orbital_that_takes_the_carrier": "By Löwdin's projections at x = 0.5 and one k-point, which can make like atoms differ, it has 38% on Bi1 (mostly s), 22% on O1 (mostly p), 14% on O3 (mostly p) and 11% on O4 (mostly p), and 1% on the half of the atoms that is furthest from the defect.", "bonds_and_near_distances_that_change_most_Å_from_0_to_-1": ["O3–O4 3.94 → 2.83", "O1–Bi1 2.021 → 2.172", "O3–Bi1 2.068 → 2.145", "O2–Bi1 2.024 → 2.086", "O3–Si1 1.615 → 1.558", "Si2–O1 1.612 → 1.560", "Si1–O6 1.604 → 1.647"], "columns": "atom | place at x = 0, in Å from the defect's middle | move to x = 1, in Å | moments at x = 0 and 1, in μB | Bader charges likewise", "nearest_atoms": ["Bi1 | 0.00 0.00 0.00 | 0.35 0.35 -0.10 | 0.22 0.00 | 2.29 2.05", "O1 | 1.96 0.14 0.48 | 0.23 -0.85 -0.12 | 0.10 0.00 | -1.42 -1.55", "O2 | 0.10 -1.40 -1.45 | -0.02 0.17 0.04 | 0.06 0.00 | -1.45 -1.50", "O3 | -0.17 1.73 -1.13 | -1.40 -0.65 0.37 | 0.24 0.00 | -1.37 -1.55", "O4 | -1.02 -1.11 1.47 | 0.23 0.42 -0.16 | 0.29 0.00 | -1.34 -1.50", "Si1 | -1.44 1.98 -2.09 | -0.40 -0.10 0.03 | 0.01 0.00 | 3.33 3.33", "Si2 | 2.73 -0.50 1.74 | 0.13 -0.29 0.03 | 0.01 0.00 | 3.34 3.33", "O5 | -2.24 0.63 -2.48 | -0.44 0.33 -0.62 | 0.00 0.00 | -1.68 -1.68", "O6 | -0.80 2.58 -3.43 | 0.31 -0.21 0.56 | 0.01 0.00 | -1.67 -1.68"]}, "curves_in_HSE06": {"columns": "x | Q in u½Å | the cell's energy in eV above its own minimum, of Bi_Si(0) | of Bi_Si(-1). Brackets mark a point that the curve leaves out, as one charge's electrons are changing their state there or before it, and a dash one that wasn't obtained.", "points": ["-0.38 | -5.53 | 2.580 | 3.167", "-0.28 | -4.03 | 1.391 | 1.999", "-0.18 | -2.65 | 0.603 | 1.300", "-0.10 | -1.40 | 0.165 | 0.979", "0.00 | 0.00 | 0.000 | 0.960", "0.10 | 1.45 | 0.158 | 1.259", "0.20 | 2.90 | 0.559 | 1.765", "0.30 | 4.34 | 1.049 | 2.294", "0.40 | 5.79 | 1.445 | 2.634", "0.50 | 7.24 | 1.609 | 2.615", "0.60 | 8.69 | 1.518 | 2.197", "0.70 | 10.13 | 1.265 | 1.504", "0.80 | 11.58 | 1.013 | 0.763", "0.90 | 13.03 | 0.915 | 0.208", "1.00 | 14.48 | 1.081 | 0.000", "1.08 | 15.68 | 1.459 | 0.155", "1.16 | 16.84 | 2.030 | 0.601", "1.25 | 18.08 | 2.850 | 1.396", "1.34 | 19.41 | (3.953) | 2.590"]}, "host_crystal": {"primitive_cell_Å": ["4.9192 0.0000 0.0000", "-2.4596 4.2602 0.0000", "0.0000 0.0000 5.4160"], "supercell_matrix": [[-2, 1, 0], [-2, -3, 0], [2, 1, 2]], "nearest_image_Å": 13, "means_over_directions_in_r²SCAN": {"optical_permittivity": 2.4, "static_permittivity": 4.5, "mean_longitudinal_optical_phonon_meV": 124}, "masses_of_one_band_and_valley_in_HSE06": {"electron": {"density_of_states": 0.49, "harmonic_mean": 0.49}, "hole": {"density_of_states": 4.2, "harmonic_mean": 3.0}}}, "notes_on_the_results": {"notes_with_values_in_HSE06_unless_they_name_another_method": ["In HSE06, DD-r²SCAN, HISS and r²SCAN the level stops moving along the line before it reaches the conduction band. An excited state, which an extended curve may follow, or other motions could still take it there, so this doesn't show that electrons are captured slowly.", "In HSE06, DD-r²SCAN, HISS and r²SCAN a curve has a hump between the minima, so the straight line is a poor path, and its barriers, phonon energies and cross-sections may be far off.", "In DD-r²SCAN the level stops moving along the line before it reaches the valence band. An excited state, which an extended curve may follow, or other motions could still take it there, so this doesn't show that holes are captured slowly.", "A level that involves a strongly relaxed state can depend on the cell. "]}, "run_times": ["HSE06 relaxation and search for lower electronic states in our DFT code, 3 runs (144 atoms): 15 to 22 s each on one H200.", "HSE06 in our DFT code: both charges' relaxations, the points of both curves, and the searches for lower electronic states (144 atoms): 137 s on one H200.", "HSE06 relaxation of the perfect supercell, and band edges in the primitive cell, in our DFT code (144 atoms): 15 s on one H200.", "HSE06 electron–phonon couplings with the band edges in our DFT code (144 atoms): 42 s on one H200.", "DD-r²SCAN in our DFT code: both charges' relaxations, the points of both curves, and the searches for lower electronic states (144 atoms): 230 s on one H200.", "DD-r²SCAN relaxation of the perfect supercell, and band edges in the primitive cell, in our DFT code (144 atoms): 14 s on one H200.", "HISS in our DFT code: both charges' relaxations, the points of both curves, and the searches for lower electronic states (144 atoms): 211 s on one H200.", "HISS relaxation of the perfect supercell, and band edges in the primitive cell, in our DFT code (144 atoms): 24 s on one H200.", "r²SCAN in our DFT code: both charges' relaxations, the points of both curves, and the searches for lower electronic states (144 atoms): 1,080 s on 32 vCPUs (Intel Xeon).", "r²SCAN relaxation of the perfect supercell, and band edges in the primitive cell, in our DFT code (144 atoms): 10 s on 32 vCPUs (AMD EPYC)."]}